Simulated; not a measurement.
{"formula": "Li2TcBr6", "space_group": "R-3", "property": "one free layer's structure and bands, and the energy to peel it off the crystal", "method": {"name": "r²SCAN+rVV10, with HSE06 for the gap that is marked so", "program": "dft", "known_error": "Layers with moments or a Hubbard U are all but untested against measurement, and in our tests of r²SCAN+rVV10 on others its exfoliation energies lay within the wide scatter of measurements for three crystals and 35% under the one measurement for a fourth, the gaps of 11 monolayers were on average a fifth narrower than tunnelling spectra give on a substrate (which itself narrows them), and the ionisation energies of three dichalcogenides were within 0.15 eV of the usual values on a substrate, so that with the narrow gaps their affinities came out 0.4 to 0.6 eV too large, while wide-gap BN's ionisation energy was 1.5 eV too small. Those tests were all without HSE06."}, "notes": ["The gap is called direct or indirect in the zone of the layer's magnetic cell.", "The layer's values leave out spin–orbit coupling.", "The free layer keeps the order of spins that it has within the crystal, and no other was tried.", "The shortest contact between the crystal's layers is Br–Br.", "The layer was relaxed with about 14 Å of vacuum between its images, keeping its symmetry, and wasn't tested for distortions or unstable vibrations. Its cell is converged to about 0.3% by its stress, with any steps made between relaxations in fixed cells.", "The space group and the ground state are the bulk crystal's, as are the sizes of the errors in the later notes, though their warnings about the method hold for the layer too.", "The remaining notes are on the crystal's structure and ground state.", "Without a U, the gap in r²SCAN+rVV10 of a compound with moments on an open d shell can be several times too narrow.", "r²SCAN+rVV10 can choose the wrong magnetic order, or give one to a crystal that really has none."], "caution": "Some of these results are doubtful; see the notes after them.", "values": {"exfoliation_energy_meV_per_Å2": 13.1, "exfoliation_energy_meV_per_atom": 54, "layer_band_gap_eV": 2.0, "layer_gap_is_direct": null, "layer_least_direct_gap_eV": 2.02, "layer_least_direct_gap_at": "Γ", "layer_band_gap_hse06_eV": 2.93, "layer_ionisation_energy_eV": 7.34, "layer_electron_affinity_eV": 5.34, "layer_magnetic_order": "antiferromagnetic", "layer_thickness_between_outermost_nuclei_Å": 2.95, "layer_strain_when_freed_percent": 0.0, "layer_spacing_in_the_crystal_Å": 6.11, "shortest_contact_between_layers_Å": 3.8}, "structure": {"free_layer": {"layer_group_in_its_standard_setting": "p-31m", "cell": {"a": 6.546, "b": 11.337, "gamma": 90.0}, "columns": ["element", "x", "y", "height_Å", "moment_within_its_sphere_μB"], "atoms": [["Li", 0.0, 0.3336, 0.0, 0.0], ["Li", 0.0, 0.6664, 0.0, 0.0], ["Li", 0.5, 0.1664, 0.0, 0.0], ["Li", 0.5, 0.8336, 0.0, 0.0], ["Tc", 0.0, 0.0, 0.0, -2.22], ["Tc", 0.5, 0.5, 0.0, 2.22], ["Br", 0.1867, 0.5, -1.473, 0.03], ["Br", 0.6867, 0.0, -1.473, -0.03], ["Br", 0.1566, 0.1567, -1.471, -0.03], ["Br", 0.1566, 0.8433, -1.471, -0.03], ["Br", 0.6566, 0.3433, -1.471, 0.03], ["Br", 0.6566, 0.6567, -1.471, 0.03], ["Br", 0.3434, 0.3433, 1.471, 0.03], ["Br", 0.3434, 0.6567, 1.471, 0.03], ["Br", 0.8434, 0.1567, 1.471, -0.03], ["Br", 0.8434, 0.8433, 1.471, -0.03], ["Br", 0.3133, 0.0, 1.473, -0.03], ["Br", 0.8133, 0.5, 1.473, 0.03]], "relaxed_in": "r²SCAN+rVV10"}, "bulk_crystal": {"cell": {"a": 6.546, "c": 18.326}, "sites": [["Li", "6c", 0, 0, 0.3319], ["Tc", "3a", 0, 0, 0], ["Br", "18f", 0.0038, 0.3155, 0.0801]], "relaxed_in": "r²SCAN+rVV10", "starting_structure": "a calculated one, made by putting other elements into a structure from the Materials Project or the Crystallography Open Database and relaxing it with the learned potential PET-OMat"}}, "ground_state": {"method": "r²SCAN+rVV10", "program": "dft", "energy_above_hull_meV_per_atom": 0, "magnetic_order": "antiferromagnetic"}, "notes_on_the_results": {"notes": ["The layer's gap comes out indirect, with its valence top at Γ and its conduction bottom at S, but by under 0.1 eV, too little for the method to settle.", "In HSE06, by the DFT code, at the same positions and without spin–orbit coupling, the layer's gap is 2.93 eV. The crystal's gap in HSE06 is 2.73 eV.", "The cell given is the layer's magnetic one, with 2 times the area of its chemical cell."]}, "run_times": {"this_property": ["r²SCAN+rVV10 single point, 10 runs (18 atoms, spin-polarised): from 6 s to 27 s (both of those: 40 k-points) on 16 vCPUs, summing to 2.2 min.", "r²SCAN+rVV10 relaxation in a fixed cell (18 atoms, 8 k-points, spin-polarised, cell with vacuum, 4 steps): 31 s on 16 vCPUs (Intel Xeon).", "r²SCAN+rVV10 single point with band energies, 3 runs (18 atoms, 8 k-points, spin-polarised, cell with vacuum): from 12 s (bands at 9 k-points) to 48 s (bands at 40 k-points) on 16 vCPUs, summing to 1.7 min.", "HSE06 single point with band energies (18 atoms, 4 k-points, bands at 5 k-points, spin-polarised, cell with vacuum): 59 s on 32 vCPUs (Intel Xeon).", "HSE06 single point with band energies (18 atoms, 18 k-points, bands at 6 k-points, spin-polarised): 61 s on 16 vCPUs (Intel Xeon).", "Together these used 2.0 vCPU-hours."]}}